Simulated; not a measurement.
{"material": "amorphous Ag₂₄Sb₁₃Si₁₀Se₅₃", "nominal_atomic_percent": {"Ag": 24.0, "Sb": 13.0, "Se": 53.0, "Si": 10.0}, "how_its_cells_were_made": "The learned potential PET-MAD-S 1.6 cooled 6 melts of about 100 atoms (starting temperature 1400 to 1800 K) at 15 to 20 K/ps, under 1 GPa and with its pressure corrected to DFT's, to 45% of their starting temperature, and then to 300 K in a few ps. VASP, in r²SCAN+rVV10 without spin, then relaxed each glass's atoms and volume at 0 K. The melts were cooled under a load, which was chosen to bring six trial glasses near their measured densities. So fast a quench leaves more disorder than a real glass has, and the composition may really crystallise or unmix.", "cell": "Number 4 of 6. One cell's values scatter about the glass's.", "atoms_in_the_cell": {"Ag": 25, "Sb": 13, "Se": 54, "Si": 10}, "structure": {"method": "A learned potential's quench, last relaxed in r²SCAN+rVV10 by our DFT code.", "cubic_cell_side_angstrom": 13.701, "positions_angstrom": {"Ag": [[1.48, 6.59, 0.66], [6.29, 13.32, 12.47], [5.54, 5.82, 5.96], [8.47, 3.05, 9.58], [7.9, 4.51, 2.5], [6.91, 10.76, 6.56], [2.43, 3.84, 8.32], [10.19, 4.49, 0.67], [2.31, 6.75, 11.66], [8.51, 6.35, 12.66], [8.86, 9.26, 4.85], [12.65, 0.57, 12.55], [1.03, 10.86, 12.73], [12.62, 4.51, 3.47], [0.3, 2.21, 9.6], [5.17, 8.49, 7.45], [13.48, 13.57, 7.86], [7.61, 2.03, 6.98], [0.19, 9.07, 1.54], [6.99, 13.56, 8.85], [12.6, 2.61, 0.96], [12.91, 10.19, 10.08], [10.08, 8.15, 7.77], [10.46, 11.57, 10.81], [1.46, 0.63, 4.27]], "Sb": [[9.37, 4.76, 5.65], [4.97, 4.79, 1.97], [2.41, 3.9, 3.09], [0.21, 11.69, 5.64], [0.06, 7.73, 8.62], [11.26, 1.3, 5.55], [6.24, 8.94, 11.47], [11.5, 7.2, 12.16], [5.5, 2.98, 11.08], [3.4, 13.38, 7.98], [7.15, 12.46, 3.12], [3.66, 11.68, 2.47], [13.28, 12.13, 2.23]], "Se": [[1.21, 5.89, 7.06], [8.98, 13.45, 5.82], [4.94, 10.67, 8.95], [8.49, 11.51, 12.51], [4.37, 6.25, 13.59], [4.84, 0.55, 10.2], [5.4, 0.49, 6.42], [13.47, 3.18, 5.47], [8.96, 6.82, 3.47], [1.79, 12.64, 0.81], [8.2, 11.29, 8.68], [10.76, 8.89, 10.28], [6.11, 4.04, 8.27], [2.58, 7.94, 9.2], [12.14, 5.86, 1.4], [12.26, 4.11, 9.08], [3.75, 1.34, 3.09], [11.89, 12.01, 13.57], [7.01, 2.67, 4.35], [6.35, 7.62, 0.1], [9.42, 11.32, 2.53], [0.7, 9.08, 5.77], [10.25, 3.09, 3.81], [5.76, 11.8, 0.88], [3.81, 9.69, 12.18], [2.65, 12.25, 5.44], [7.84, 3.84, 13.6], [4.41, 2.22, 13.49], [9.18, 0.78, 1.14], [11.25, 2.76, 12.35], [9.82, 8.41, 0.21], [8.18, 1.07, 11.18], [1.41, 6.49, 3.36], [5.43, 6.76, 10.26], [11.24, 13.14, 8.86], [2.89, 9.26, 1.81], [11.48, 6.33, 6.1], [6.36, 10.22, 4.19], [10.87, 10.23, 6.3], [5.29, 6.97, 3.54], [1.35, 11.51, 10.03], [1.36, 0.94, 11.6], [11.95, 9.03, 3.2], [13.57, 5.76, 10.44], [0.25, 8.31, 12.68], [7.48, 7.29, 7.16], [12.92, 0.9, 2.92], [3.08, 4.18, 10.81], [3.07, 8.92, 5.65], [1.66, 1.49, 7.32], [10.21, 2.85, 7.48], [3.64, 3.95, 5.6], [9.07, 5.59, 10.13], [1.18, 3.92, 0.32]], "Si": [[9.9, 12.0, 7.37], [7.16, 5.96, 9.01], [12.95, 4.79, 6.94], [10.72, 7.49, 2.15], [2.39, 2.72, 12.53], [3.08, 10.04, 10.04], [9.67, 12.34, 0.5], [4.88, 2.15, 4.88], [9.17, 2.08, 12.94], [3.19, 7.85, 3.61]]}}, "density": {"method": "The volume that VASP's r²SCAN+rVV10 gave after the learned potential's quench.", "known_error": "It was about 4% under the measured density in 32 chalcogenide glasses and films.", "g_per_cm3": 5.7}, "thermal_conductivity": {"method": "Calculated by the harmonic theory of Allen and Feldman, in r²SCAN+rVV10 without spin, by our plane-wave PAW DFT code. That relaxed the cell's atoms again at its volume, to 0.003 eV/Å, and found its force constants by perturbation theory, at 420 eV and Γ. They were interpolated to 4×4×4 wavevectors. The long-ranged forces of the Born charges are left out in this cell, where the filled and empty levels at that k-point, which may be a defect's, lie within 0.5 eV, and the levels there are smeared by 0.05 eV. A mode's diffusivity sums its couplings to the others by the heat flux, and we gave that sum's delta function a Gaussian's standard deviation of 0.36 meV, which is four spacings of the lower half of the modes. The modes have Bose–Einstein statistics, and the structure is frozen at every temperature. Anharmonicity, the long free paths of sound waves, any electrons' heat and a film's interfaces are left out.", "known_error": "It usually reads low, and it failed its check on changes. For about 35 chalcogenide glasses and films at room temperature, it gave a median of about 0.75 of the measured value, and 0.6 to 1.15 for eight in ten. Most bulk selenides read about 0.7, as did Ge₂Sb₂Te₅, the best-measured film, while one laboratory's films and two Te-rich glasses mostly read high. It followed the changes among bulk Ge–Ga–Se glasses, but among like tellurides it did worse than assuming none. Other temperatures are unchecked, and many such glasses soften or crystallise below 600 K.", "at_300_k_w_per_m_k": 0.18, "along_x_y_and_z_at_300_k_w_per_m_k": [0.183, 0.169, 0.188], "by_temperature_w_per_m_k": {"100 K": 0.163, "150 K": 0.173, "200 K": 0.177, "250 K": 0.179, "300 K": 0.18, "400 K": 0.181, "500 K": 0.182, "600 K": 0.182}}, "run_times": ["r²SCAN+rVV10 relaxation, perturbation theory and Allen–Feldman sums in our DFT code (102 atoms): 3,240 s on 16 vCPUs (Intel Xeon)."]}